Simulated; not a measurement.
{"formula": "Sr3Sn2O7", "space_group": "Cmcm", "property": "band gap", "method": {"name": "HSE06, without phonons or spin–orbit coupling, but for the values that name the coupling", "program": "dft"}, "notes": ["The change that spin–orbit coupling makes to the gap is from HSE06 made self-consistent with it.", "Coordinates of k are in the reciprocal axes of the conventional cell."], "structure": {"cell": {"a": 20.539, "b": 5.798, "c": 5.722}, "sites": [["Sr", "4c", 0, 0.2468, 0.25], ["Sr", "8g", 0.1868, 0.2388, 0.25], ["Sn", "8g", 0.0985, 0.7489, 0.25], ["O", "4c", 0, 0.6832, 0.25], ["O", "8e", 0.0842, 0, 0], ["O", "8e", 0.3897, 0, 0], ["O", "8g", 0.197, 0.8038, 0.25]], "relaxed_in": "r²SCAN", "starting_structure": "a calculated one from the Materials Project"}, "values": {"band_gap_eV": 4.09, "gap_type": "indirect", "valence_top_at": "zone-boundary point k = (0.5, 0.5, 0.5)", "conduction_bottom_at": "Γ", "least_direct_gap_eV": 4.22, "least_direct_gap_at": "Γ", "band_gap_with_spin_orbit_eV": 4.1, "least_direct_gap_with_spin_orbit_eV": 4.22}, "ground_state": {"method": "r²SCAN", "program": "dft", "energy_above_hull_meV_per_atom": 1, "band_gap_eV": 3.14, "band_gap_with_spin_orbit_eV": 3.15, "magnetic_order": "none"}, "notes_on_the_results": {"on_the_method": {"known_error": "In our tests on crystals other than halides to which it gave 4 to 6 eV, HSE06 missed 14 measured band gaps by 0.4 eV on average, nearly always too narrow, and 28 edges of absorption by as much, either way."}}, "run_times": {"this_property": ["HSE06 single point with band energies, 2 runs (24 atoms, bands at 2 k-points): 68 s (20 k-points) and 89 s (15 k-points) on 16 vCPUs (AMD EPYC).", "HSE06+SOC single point with band energies (24 atoms, 15 k-points, bands at 2 k-points): 4.4 min on 32 vCPUs (AMD EPYC).", "Together these used 3.0 vCPU-hours."]}}